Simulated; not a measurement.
{"material": "amorphous Ge₁₄As₁₂Se₇₄", "family": "selector and phase-change alloys", "design": {"base": "Se", "second": "Ge", "second_percent": 14, "third": "As", "third_percent": 12, "fourth": null, "fourth_percent": 0}, "nominal_atomic_percent": {"As": 12.0, "Ge": 14.0, "Se": 74.0}, "method": "One cell of this glass, which learned potentials quenched from the melt and DFT then relaxed. One cell's values scatter about the glass's. The melts were cooled under a load, which was chosen to bring six trial glasses near their measured densities. So fast a quench leaves more disorder than a real glass has, and the composition may really crystallise or unmix. VASP then calculated the cells in r²SCAN+rVV10 at one k-point, without spin. A cell counts as relaxed if no force is over 0.15 eV/Å. A learned potential proposes how the ions follow a strain or a field, and directions in which it slides are pinned. That can leave one cell's modulus a fifth too high. The moduli are Voigt's averages, an upper bound. Neighbours are counted within 0.4 Å of the sum of their covalent radii but not across four-membered rings, and their means are over the atoms. The mean bond length averages each kind of bond's median. The formation energy is from the elements' crystals and molecules, whose runs had their own cutoff and k-meshes, with no correction. The electrons' responses are plain r²SCAN's. The spectrum is of independent electrons on a finer mesh, with the empty bands raised by HSE06's shift. Tauc's line is fitted where α is 100,000 to 400,000 per cm. The index is at 1550 nm, from that spectrum alone. The index leaves out the defects' absorption, below the Tauc gap or under 0.25 eV in r²SCAN. A nearly gapless cell's index can be a fifth from the others'.", "check_against_measurements": {"summary": "Against measurements on chalcogenide films and glasses, this method's mean error, and its root-mean-square error in a change, were: density 3% low and 4% (32 cases, and 1 with no value); Young's modulus 14% low and 20% (32 cases); index 7% high and 11% (18 cases); dielectric constant κ 4% high and 24% (8 cases, and 2 with no value); Tauc gap 22% low and 29% (27 cases). Over amorphous materials of all sorts, they were 1% high and 2% for 50 bond lengths, and 1% high and 13% for 53 coordination numbers. Between like materials the Tauc gap did no better than predicting no change. There were too few cases to judge dielectric constant κ. No formation energy or thermal conductivity was compared.", "properties": {"density": {"bar": "met", "least_change_taken_as_resolved": "10%"}, "Young's modulus": {"bar": "missed, with an error in a change of 20%, against a bar of 13% and 44% for predicting no change", "least_change_taken_as_resolved": "22%"}, "refractive index": {"bar": "missed, with an error in a change of 11%, against a bar of 3.5% and 22% for predicting no change", "least_change_taken_as_resolved": "13%"}, "mean bond length": {"bar": "missed, with an error in a change of 2.7% among films, against a bar of 2% and 22% for predicting no change", "least_change_taken_as_resolved": "4%"}, "mean coordination number": {"bar": "missed, with an error in a change of 13% (15% among films), against a bar of 10% and 69% for predicting no change", "least_change_taken_as_resolved": "17%"}}, "failed": {"Tauc gap, between like materials": "an error in a change of 29%, against a bar of 9% and 24% for predicting no change"}}, "atoms_in_the_cell": {"As": 12, "Ge": 14, "Se": 74}, "density_g_per_cm3": 4.15, "youngs_modulus_gpa": 11.819, "mean_coordination": 2.4, "mean_bond_length_angstrom": 2.387, "formation_energy_ev_per_atom": -0.079, "static_dielectric_constant": 8.385, "refractive_index": 2.545, "tauc_gap_ev": 1.835, "bulk_modulus_gpa": 10.466, "shear_modulus_gpa": 4.505, "electronic_dielectric_constant": 6.453, "hse06_gap_between_levels_at_gamma_ev": 1.934, "failures": [], "structure_from_the_learned_potential": {"cubic_cell_side_angstrom": 14.455, "positions_angstrom": {"As": [[0.309, 1.937, 10.687], [13.147, 10.795, 3.346], [0.956, 2.253, 14.333], [0.942, 5.878, 4.504], [11.036, 6.699, 6.151], [1.639, 12.414, 8.338], [10.962, 10.441, 1.059], [13.896, 13.137, 11.315], [13.466, 5.995, 13.055], [13.905, 13.97, 2.383], [12.578, 12.355, 7.589], [6.289, 13.858, 12.335]], "Ge": [[6.171, 8.064, 2.064], [1.801, 8.982, 14.081], [9.474, 13.01, 13.5], [2.182, 13.466, 13.861], [13.809, 3.954, 2.449], [8.789, 1.524, 6.631], [3.878, 7.395, 4.736], [11.318, 2.741, 8.486], [2.095, 5.913, 7.724], [1.624, 7.817, 10.823], [8.271, 4.922, 8.004], [6.754, 9.866, 9.308], [9.776, 5.599, 14.289], [10.12, 9.664, 8.432]], "Se": [[10.127, 3.696, 1.268], [1.421, 4.182, 1.276], [13.552, 14.061, 9.044], [5.833, 10.005, 3.436], [4.455, 3.888, 9.811], [13.313, 0.808, 12.257], [7.628, 5.553, 13.234], [7.481, 7.912, 13.025], [4.043, 11.968, 14.219], [8.057, 6.676, 2.613], [5.887, 0.624, 10.316], [5.084, 11.041, 10.574], [10.332, 1.826, 12.276], [8.675, 6.23, 6.081], [9.951, 7.394, 1.406], [10.717, 8.585, 4.613], [7.25, 11.477, 7.619], [3.488, 11.338, 7.25], [10.15, 0.679, 8.388], [1.406, 9.922, 11.943], [11.132, 5.844, 12.359], [1.229, 1.055, 2.941], [11.169, 12.111, 2.771], [9.995, 4.438, 9.526], [8.586, 10.237, 0.94], [1.643, 8.215, 4.597], [7.559, 14.224, 5.604], [12.588, 9.786, 5.474], [5.605, 8.846, 5.455], [7.028, 6.143, 9.664], [1.863, 13.465, 11.478], [11.807, 3.42, 6.24], [6.955, 1.246, 13.823], [2.426, 6.695, 13.785], [8.375, 13.117, 11.422], [4.199, 2.087, 11.23], [5.728, 7.766, 8.612], [3.844, 2.18, 5.658], [4.409, 2.275, 3.39], [11.259, 11.506, 9.394], [5.642, 8.633, 14.264], [11.585, 7.832, 8.21], [0.157, 12.721, 0.385], [1.557, 14.413, 6.968], [14.45, 10.839, 7.516], [14.03, 6.649, 10.77], [7.063, 2.983, 7.356], [8.869, 10.173, 6.478], [3.769, 14.31, 6.063], [1.298, 3.496, 12.272], [3.089, 1.09, 0.082], [8.777, 9.319, 10.37], [2.258, 3.83, 8.843], [2.139, 8.159, 8.534], [10.241, 2.255, 4.887], [6.707, 2.747, 3.389], [4.544, 6.428, 2.69], [3.925, 5.56, 6.242], [14.449, 5.591, 6.687], [14.136, 2.313, 4.196], [14.45, 8.563, 1.094], [12.35, 3.325, 0.653], [13.239, 6.034, 3.415], [8.031, 2.684, 12.406], [13.148, 3.539, 9.792], [0.085, 12.53, 4.204], [4.707, 12.644, 8.866], [11.223, 11.435, 13.345], [12.759, 8.087, 14.011], [7.763, 0.662, 3.408], [3.113, 10.32, 1.125], [8.01, 12.515, 0.857], [3.548, 6.821, 11.747], [10.428, 0.612, 14.216]]}}, "structure_relaxed_by_dft": {"cubic_cell_side_angstrom": 14.589, "positions_angstrom": {"As": [[0.215, 1.967, 10.84], [13.177, 11.097, 3.268], [0.944, 2.323, 14.401], [1.005, 6.008, 4.298], [11.049, 6.846, 5.881], [1.695, 12.346, 8.797], [10.896, 10.872, 0.863], [13.979, 13.304, 11.636], [13.541, 6.336, 13.124], [14.008, 14.362, 2.423], [12.838, 12.184, 7.882], [5.879, 14.578, 12.715]], "Ge": [[6.451, 7.975, 2.245], [1.594, 9.398, 13.908], [9.126, 13.452, 13.592], [2.216, 13.758, 14.045], [13.967, 4.175, 2.246], [8.969, 1.265, 6.748], [4.034, 7.324, 4.817], [11.456, 2.791, 8.433], [1.893, 5.828, 7.646], [1.685, 7.824, 10.812], [8.5, 4.936, 7.816], [7.151, 9.394, 9.725], [9.96, 5.812, 14.265], [10.487, 9.471, 8.615]], "Se": [[10.329, 4.029, 1.28], [1.512, 4.22, 1.176], [13.706, 13.993, 9.281], [5.92, 9.921, 3.529], [4.382, 4.187, 9.338], [13.249, 0.894, 12.361], [7.782, 5.816, 13.211], [7.499, 8.157, 13.266], [4.01, 12.191, 14.402], [8.584, 6.887, 2.569], [4.863, 0.916, 10.738], [5.632, 10.199, 11.406], [10.295, 1.935, 12.337], [8.675, 6.732, 6.282], [10.261, 7.723, 1.092], [10.758, 8.857, 4.486], [7.481, 11.315, 8.363], [3.841, 11.343, 8.214], [10.288, 0.76, 8.682], [1.617, 10.097, 11.65], [11.32, 5.705, 12.333], [1.21, 1.241, 3.074], [11.251, 12.485, 2.625], [10.228, 4.608, 9.368], [8.52, 10.606, 0.969], [1.901, 8.268, 4.303], [7.553, 14.005, 6.31], [12.671, 9.985, 5.364], [5.61, 8.906, 5.628], [7.008, 5.735, 9.537], [1.777, 13.831, 11.683], [11.483, 3.367, 6.067], [6.801, 2.012, 13.748], [2.059, 7.048, 13.99], [7.855, 13.716, 11.607], [4.548, 3.21, 11.394], [5.894, 7.592, 8.694], [4.142, 1.751, 5.604], [4.554, 0.982, 3.414], [11.843, 11.056, 9.762], [5.66, 8.572, 0.076], [12.036, 7.852, 7.85], [0.141, 13.127, 0.404], [1.944, 14.494, 7.719], [0.296, 10.98, 7.352], [14.199, 6.696, 10.788], [7.398, 3.028, 6.935], [9.063, 10.298, 6.911], [4.218, 14.416, 6.934], [0.954, 3.67, 12.408], [3.15, 1.275, 14.561], [9.247, 8.546, 10.431], [1.999, 3.803, 8.839], [2.27, 8.017, 8.534], [10.565, 1.483, 4.996], [6.864, 1.254, 3.162], [5.087, 6.189, 3.014], [3.751, 5.4, 6.188], [14.461, 5.832, 6.41], [14.242, 2.65, 4.122], [14.083, 9.492, 0.429], [12.465, 3.407, 0.544], [13.539, 6.366, 3.046], [8.033, 2.926, 12.051], [13.349, 3.565, 9.649], [14.523, 12.834, 4.22], [5.033, 12.082, 10.129], [10.936, 11.946, 13.294], [12.613, 8.551, 13.447], [7.918, 13.896, 3.976], [2.875, 10.535, 1.0], [7.812, 12.843, 0.917], [3.409, 6.8, 12.085], [10.069, 0.915, 14.366]]}}, "run_times": ["melt and quench on a learned NEP in LAMMPS, and an anneal on PET-MAD-S 1.6, 6 runs (100 atoms): 1,233 to 1,340 s each on 4 vCPUs (AMD EPYC).", "r²SCAN+rVV10 relaxation in VASP, 6 runs (100 atoms): 442 to 1,798 s each on 16 vCPUs (AMD EPYC).", "r²SCAN response to a field in VASP, 4 runs (100 atoms): 1,098 to 2,883 s each on 16 vCPUs (AMD EPYC, Intel Xeon).", "r²SCAN+rVV10 force constants in VASP, 4 runs (100 atoms): 440 to 1,002 s each on 16 vCPUs (AMD EPYC, Intel Xeon).", "r²SCAN+rVV10 elastic constants in VASP, 6 runs (100 atoms): 773 to 1,480 s each on 16 vCPUs (AMD EPYC, Intel Xeon).", "HSE06 levels in VASP, 4 runs (100 atoms): 213 to 289 s each on 16 vCPUs (AMD EPYC).", "r²SCAN optical spectrum in VASP, 4 runs (100 atoms): 428 to 770 s each on 16 vCPUs (AMD EPYC, Intel Xeon)."]}